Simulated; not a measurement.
{"formula": "KAgNi2F6", "space_group": "P4/mmm", "property": "magnetic ground state among collinear orders", "method": {"name": "r²SCAN+U (U = 2.4 eV on Ni)", "program": "dft", "known_error": "On oxides and halides with a U in our tests, it told rightly whether a magnet has a net moment or is an antiferromagnet in 158 of 184, missed measured ordered moments by 0.3 μB on average, and gave an order to 10 of 11 that really have none. Its competing phases and elements may have used any of our builds. Put on one zero, their energies agreed within 0.13 meV per atom in nine of ten, but about one magnetic run in fifty ended in another state."}, "notes": ["The moments are spins alone, and a site's is that within a sphere whose radius is about 0.4 of its atom's shortest bond.", "In our tests on five chlorides and bromides, the gap in r²SCAN with a U was up to 1.5 eV too narrow. We have tested no fluoride, whose gap may be several eV too narrow."], "caution": "Some of these results are doubtful; see the notes after them.", "structure": {"cell": {"a": 3.978, "c": 7.951}, "sites": [["K", "1a", 0, 0, 0], ["Ag", "1b", 0, 0, 0.5], ["Ni", "2h", 0.5, 0.5, 0.2525], ["F", "1c", 0.5, 0.5, 0], ["F", "1d", 0.5, 0.5, 0.5], ["F", "4i", 0, 0.5, 0.2549]], "relaxed_in": "r²SCAN+U (U = 2.4 eV on Ni)", "starting_structure": "a calculated one, made by putting other elements into a structure from the Materials Project or the Crystallography Open Database and relaxing it with the learned potential PET-OMat"}, "values": {"magnetic_order": "antiferromagnetic", "kind_of_order_is_decided_in_this_method": true, "net_moment_μB_per_formula_unit": 0.0, "site_moments_μB": {"Ni": [1.72, -1.72]}, "list_of_orders": [{"order": "the ground state's order (spins opposed in all of the Ni–Ni pairs at 3.94 Å, all at 3.99 Å and all at 4.02 Å)", "energy_meV_per_magnetic_atom": -76}, {"order": "spins opposed in all of the Ni–Ni pairs at 3.94 Å, all at 3.99 Å and none at 4.02 Å", "energy_meV_per_magnetic_atom": -65}, {"order": "spins opposed in none of the Ni–Ni pairs at 3.94 Å, all at 3.99 Å and all at 4.02 Å", "energy_meV_per_magnetic_atom": -63}, {"order": "spins opposed in all of the Ni–Ni pairs at 3.94 Å, half at 3.99 Å and all at 4.02 Å", "energy_meV_per_magnetic_atom": -52}, {"order": "parallel spins", "energy_meV_per_magnetic_atom": 0}]}, "ground_state": {"method": "r²SCAN+U", "program": "dft", "energy_above_hull_meV_per_atom": 14}, "notes_on_the_results": {"notes": ["By their coarse meshes of k-points, the list's energies can be several meV off.", "Spins are opposed in all of the Ni–Ni pairs at 3.94 Å and in all at 3.98 Å. The spins form alternating (112) layers, 2.3 Å apart. The pairs that F bridges at over 140° are Ni–F–Ni at 3.94 to 4.02 Å (179 to 180°), all opposed.", "This is the lowest state found from 13 collinear starts. The list's distances and energies, per Ni, are from rougher runs with fewer k-points, on the structure relaxed from parallel spins. With the two compared states relaxed and with the full k-points, this state lies 77 meV per Ni below parallel spins. The list leaves out further states, from −52 up."]}}